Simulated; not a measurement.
{"formula": "HfPtCu4", "space_group": "F-43m", "property": "orbital make-up of the electronic states", "method": {"name": "r²SCAN, with Löwdin's projections of the states", "program": "our DFT code", "known_error": "In our tests on 61 crystals, our DFT code and VASP agreed within 0.05 eV on a centre and 1 point on a share nine times in ten, but another choice of orbitals often changes a share by 10 to 60% of itself, and typically moves a centre by 0.1 eV, or by 0.3 for an early metal's d and 0.7 for a metal's p."}, "notes": ["Our DFT code projects the states on free atoms' orbitals, made orthogonal by Löwdin's method, and our own script averages over energy, so counts and shares are approximate.", "A shell's centre is the mean energy of the middle 80% of its filled states, over all its element's atoms, and its marks are the means around their 10% and 90% points. Its count includes its share of the bonds, so a formally empty shell has one too.", "Energies are from the Fermi level, and states are counted down to −12 eV, or −17 for Hf 5d. A shell may have gaps between its marks, so its centre is a mean and needn't be a level. Weight in a distant band can pull a mark far out, and the centre too.", "Densities of states are of both spins, and are converged to about 5%, except beside narrow peaks and in dips. Those at the Fermi level are averaged over about 0.1 eV, so beside a steep edge they take in its tail.", "These states are calculated without spin–orbit coupling, which would split Hf 5d and Pt 5d."], "caution": "Some of these results are doubtful; see the notes after them.", "structure": {"cell": {"a": 6.824}, "sites": [["Hf", "4a", 0, 0, 0], ["Pt", "4c", 0.25, 0.25, 0.25], ["Cu", "16e", 0.6245, 0.6245, 0.6245]], "relaxed_in": "r²SCAN", "starting_structure": "a calculated one from the Alexandria database"}, "values": {"filled_shells": {"Hf 5d": {"electrons_per_atom": 3.3, "centre_eV": -2.9, "lower_mark_eV": -5.9, "upper_mark_eV": -0.3}, "Pt 5d": {"electrons_per_atom": 9.1, "centre_eV": -3.4, "lower_mark_eV": -5.3, "upper_mark_eV": -1.6}, "Cu 3d": {"electrons_per_atom": 9.7, "centre_eV": -3.21, "lower_mark_eV": -4.8, "upper_mark_eV": -1.9}}, "states_at_the_fermi_level_per_eV_per_atom": 0.31, "mean_states_per_eV_per_atom_in_ranges_from_the_fermi_level": {"−1.5 to 0 eV": 0.44, "−0.3 to 0 eV": 0.54, "0 to 0.3 eV": 0.26, "0 to 1.5 eV": 0.22}, "shares_at_the_fermi_level_percent": {"Cu 3d": 27, "Hf 5d": 23, "Pt 5d": 6, "the rest": 44}, "states_at_the_fermi_level_per_eV_per_atom_of_its_element": {"Hf 5d": 0.43, "Pt 5d": 0.11, "Cu 3d": 0.12}}, "ground_state": {"method": "r²SCAN", "program": "our DFT code", "energy_above_hull_meV_per_atom": 0, "magnetic_order": "none"}, "notes_on_the_results": {"notes": ["Within 1.5 eV of the Fermi level the density of states, per eV and atom and averaged over about 0.1 eV, is highest (0.64) at −0.25 eV. Within 1.5 eV of the Fermi level it is lowest (0.000) at the upper end of that range.", "The rest of the states lies in shells that aren't named, such as most elements' outer s, or in no orbital, as between the atoms. At the Fermi level it is so large that the named shells are a poor description. Most metals' empty p shells aren't projected on, so their neighbours' counts and shares take in part of that weight."]}, "run_times": {"this_property": ["Our DFT code, r²SCAN single point with density of states (6 atoms, 9×9×9 k-mesh, 17×17×17 k-mesh for the density of states): 29 s on 4 vCPUs (AMD EPYC)."]}}